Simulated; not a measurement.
{"formula": "Ag2WO4", "space_group": "Pnnm", "property": "relaxed structure and ground state", "method": {"name": "PBE+D3", "program": "dft", "in_general": "The crystal is relaxed with density functional theory in a plane-wave PAW code, using PBE+D3, with spin. That is PBE, a GGA functional, with the D3(BJ) correction for dispersion forces. DFT starts from a learned potential's guess (PET-MAD or PET-OMat) where that lies near the starting structure, and from the starting structure too where the guess goes far. A few collinear magnetic orders are tried wherever a moment survives, and the relaxation keeps the starting symmetry unless such an order lowers it. All this is at 0 K, for perfectly ordered crystals, without zero-point energy, spin–orbit coupling or a Hubbard U."}, "values": {"volume_Å3_per_atom": 13.52, "density_g_per_cm3": 8.14, "formation_energy_eV_per_atom": -1.23, "band_gap_eV": 1.28, "least_direct_gap_eV": 1.3, "magnetic_order": "none"}, "structure": {"cell": {"a": 6.236, "b": 10.105, "c": 12.012}, "sites": [["Ag", "2a", 0, 0, 0], ["Ag", "2c", 0, 0.5, 0], ["Ag", "4e", 0, 0, 0.2722], ["Ag", "8h", 0.0161, 0.2464, 0.1414], ["W", "4f", 0, 0.5, 0.3549], ["W", "4g", 0.4812, 0.723, 0], ["O", "4g", 0.3052, 0.396, 0], ["O", "4g", 0.3385, 0.9172, 0], ["O", "8h", 0.1599, 0.6574, 0.388], ["O", "8h", 0.1867, 0.4251, 0.2604], ["O", "8h", 0.1893, 0.1745, 0.385]], "relaxed_in": "PBE+D3", "starting_structure": "a calculated one from the Materials Project", "before_relaxation": {"space_group": "Pnn2", "cell": {"a": 5.95, "b": 11.164, "c": 12.305}, "sites": [["Ag", "2a", 0, 0, 0], ["Ag", "2a", 0, 0, 0.3267], ["Ag", "2a", 0, 0, 0.6621], ["Ag", "2b", 0, 0.5, 0.3111], ["Ag", "4c", 0.0132, 0.2458, 0.1433], ["Ag", "4c", 0.0204, 0.2378, 0.4981], ["W", "2b", 0, 0.5, 0.6748], ["W", "2b", 0, 0.5, 0.964], ["W", "4c", 0.0359, 0.2494, 0.8216], ["O", "4c", 0.1276, 0.8109, 0.9366], ["O", "4c", 0.1354, 0.8114, 0.7086], ["O", "4c", 0.1497, 0.5872, 0.8205], ["O", "4c", 0.1858, 0.5795, 0.5821], ["O", "4c", 0.1921, 0.5751, 0.0567], ["O", "4c", 0.1985, 0.3666, 0.709], ["O", "4c", 0.2005, 0.3657, 0.9319], ["O", "4c", 0.2111, 0.6539, 0.3179]]}}, "notes_on_the_results": {"notes": ["Relaxed Ag₂WO₄: space group Pnnm, 56 atoms in the primitive cell, 13.52 Å³ per atom, 8.14 g/cm³", "The crystal began in space group Pnn2 with 56 atoms in the primitive cell, and ended within 0.03 Å of this higher symmetry.", "Neighbours: Ag1 has 6 O (2 at 2.27 and 4 at 2.97 Å, the nearest two 180° apart) and 4 Ag at 3.02 Å [4 more O at 3.56 Å]. Ag2 has 6 O (2 at 2.17 and 4 at 2.96 Å, the nearest two 180° apart) and 4 Ag at 3.08 Å [4 more O at 3.42 Å]. Ag3 has 4 O (2 at 2.13 and 2 at 2.52 Å, the nearest two 159° apart) and 2 Ag at 2.95 Å [AgO₄, with angles of 85, 106, 115 and 159°]. Ag4 has 5 O (2 at 2.21 to 2.24, 1 at 2.54 and 2 at 2.90 to 2.93 Å, the nearest two 163° apart) and 3 Ag (1 at 2.95, 1 at 3.02 and 1 at 3.08 Å) [2 more O at 3.20 to 3.24 Å]. W1 has 6 O (2 at 1.79, 2 at 1.92 and 2 at 2.18 Å) [WO₆ octahedron, uneven bonds, angles 74 to 102°]. W2 has 6 O (3 at 1.79 to 1.81 and 3 at 2.12 to 2.15 Å) [WO₆ octahedron, uneven bonds, angles 72 to 105°]. O1 has 1 W at 1.79 Å and 3 Ag (1 at 2.17 and 2 at 2.90 Å). O2 has 3 W (1 at 2.15 and 2 at 2.18 Å) and 1 Ag at 2.27 Å. O3 has 2 W at 1.92 and 2.12 Å and 2 Ag at 2.24 and 2.97 Å. O4 and O5 have 1 W at 1.79 to 1.81 Å and 3 Ag (1 at 2.13 to 2.21, 1 at 2.52 to 2.54 and 1 at 2.93 to 2.96 Å). The shortest W–W distance is 3.30 Å and Ag–W 3.47 Å.", "DFT ends in this structure both from the starting structure and from a learned potential's guess.", "Formation energy: −1.230 eV per atom, from fcc Ag (space group Fm-3m), bcc W (space group Im-3m) and O₂ molecules.", "Magnetism: no moments. No lower state came from starting with parallel or opposed spins.", "Band gap (PBE+D3): 1.28 eV, indirect, from Γ to the zone-boundary point k = (0, 0.5, 0). The least direct gap is 1.30 eV, at a point near k = (0, 0.37, 0). Here k is in the reciprocal axes of the conventional cell."]}, "run_times": {"this_calculation": ["The learned potential PET-MAD, first guess at the structure, which DFT may not use (56 atoms): 23 s on 4 vCPUs (Intel Xeon).", "PBE+D3 single point, 5 runs (56 atoms): from 42 s (8 k-points, light settings) to 3.7 min (12 k-points, spin-polarised) on 4 vCPUs (Intel Xeon), summing to 10 min.", "PBE+D3 relaxation, 4 runs (56 atoms): from 15 s (8 k-points, 2 steps) to 87 s (48 k-points, 2 steps) on 16 vCPUs, summing to 2.6 min.", "PBE+D3 single point with band energies, 3 runs (56 atoms, 12 k-points): from 35 s (bands at 12 k-points) to 48 s (bands at 40 k-points) on 16 vCPUs, summing to 2.1 min.", "s-dftd3, D3 dispersion energies at several volumes (56 atoms): 1 s on 4 vCPUs (AMD EPYC).", "Together these used 2.0 vCPU-hours."]}}